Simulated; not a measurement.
{"formula": "BiNbO4", "space_group": "Cmc2_1", "property": "surface energy and band edges", "of": {"face": "(1 1 0)", "termination": "O, with Bi at 0.38 Å, O at 0.79 Å and O at 0.88 Å beneath it as cut"}, "method": {"name": "r²SCAN on a slab, with HSE06 for the band edges that are marked so", "program": "dft", "known_error": "In our tests on ten faces, ionisation energies were on average 0.4 eV off in HSE06 and 0.8 in r²SCAN, and up to 1.1 and 1.7 too low (MgO), and seven faces' affinities 0.3 and 0.4 eV off on average, and up to 0.9 and 1.2; the surface energy is untested."}, "notes": ["The cut breaks 9.1 Bi–O (2.33 to 2.62 Å) and 4.5 Nb–O (1.98 Å) bonds per nm², for the two new faces together.", "The slab is bare and stoichiometric. A learned potential (PET-OMat) chose its cut and starting positions, from which r²SCAN relaxed it, with its middle held. A reconstruction may have been missed.", "The remaining notes are on the crystal's structure and ground state.", "With spin–orbit coupling a gap in r²SCAN is usually too narrow, so it needn't be nearer the real one than the gap without."], "caution": "Some of these results are doubtful; see the notes after them.", "structure": {"cell": {"a": 3.915, "b": 15.102, "c": 5.645}, "sites": [["Bi", "4a", 0, 0.1923, 0], ["Nb", "4a", 0, 0.4178, 0.0448], ["O", "4a", 0, 0.0933, 0.5827], ["O", "4a", 0, 0.3008, 0.2763], ["O", "4a", 0, 0.3242, 0.8064], ["O", "4a", 0, 0.4804, 0.3631]], "relaxed_in": "r²SCAN", "starting_structure": "a calculated one from the Open Quantum Materials Database", "slab": {"atoms": 60, "thickness_A": 18.9, "surface_cell": {"a": 5.65, "b": 7.8, "gamma": 90.0}}}, "values": {"surface_energy_J_per_m2": 0.7, "ionisation_energy_eV": 6.54, "electron_affinity_eV": 3.78, "ionisation_energy_hse06_eV": 7.15, "electron_affinity_hse06_eV": 3.52, "gap_at_face_eV": 2.76, "tensile_surface_stress_averaged_over_directions_N_per_m": 1.2, "outer_atoms_move_out_from_slab_middle_A": {"O": -0.17}}, "ground_state": {"method": "r²SCAN", "program": "dft", "energy_above_hull_meV_per_atom": 25, "magnetic_order": "none"}, "notes_on_the_results": {"notes": ["The surface energy isn't converged with thickness: a thinner slab gives 0.77 J/m².", "The surface stress isn't converged with thickness: a thinner slab gives 0.8 N/m.", "The values leave out spin–orbit coupling, which takes the crystal's gap from 2.76 to 2.61 eV, and can move both band edges.", "The remaining notes are on the crystal's structure and ground state.", "The crystal lies 25 meV per atom above another structure of this formula, a measured one (COD 1532718) in space group Pnna.", "Without spin–orbit coupling, a wide gap in r²SCAN of an oxide of Bi is typically within about 10% of the measured edge of absorption."]}, "run_times": {"this_property": ["The learned potential PET-OMat, first guess at the structure, which DFT may not use (12 atoms): 10 s on 4 vCPUs (AMD EPYC).", "The learned potential PET-OMat, screening and relaxations of candidate slabs, 3 runs (at most 128 atoms): from 1.7 min (1 face) to 7.9 min (14 faces) on 16 vCPUs (AMD EPYC), summing to 12 min.", "r²SCAN relaxation in a fixed cell, 6 runs (cell with vacuum): from 26 s (24 atoms, 15 k-points, 14 steps) to 4.7 min (108 atoms, 6 k-points, 23 steps) on 16 vCPUs (AMD EPYC), summing to 8.4 min.", "r²SCAN single point, 6 runs: from 16 s (12 atoms, 84 k-points) to 37 s (24 atoms, 24 k-points, cell with vacuum) on 4 vCPUs (AMD EPYC), summing to 2.4 min.", "r²SCAN single point, 5 runs (cell with vacuum): from 20 s (36 atoms, 12 k-points) to 70 s (108 atoms, 8 k-points) on 16 vCPUs (AMD EPYC), summing to 3.0 min.", "r²SCAN single point with band energies, 3 runs (cell with vacuum): from 29 s (36 atoms, 24 k-points, bands at 33 k-points) to 2.0 min (108 atoms, 8 k-points, bands at 18 k-points) on 16 vCPUs (AMD EPYC), summing to 3.4 min.", "r²SCAN single point with band energies (12 atoms, 48 k-points, bands at 1 k-point): 10 s on 4 vCPUs (AMD EPYC).", "HSE06 single point with band energies (12 atoms, 48 k-points, bands at 4 k-points): 26 s on 16 vCPUs (AMD EPYC).", "HSE06 single point, 2 runs (cell with vacuum): 2.6 min (24 atoms, 12 k-points) and 6.2 min (36 atoms, 6 k-points) on 16 vCPUs (AMD EPYC).", "Together these used 9.9 vCPU-hours.", "These runs were for 3 cuts of its faces together."]}}